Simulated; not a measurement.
{"formula": "AgZnAsO4", "space_group": "I-4", "property": "point defect", "of": {"defect": "F on O's site"}, "method": {"name": "HSE06 supercell at one k-point, with the atoms held where r²SCAN left them after a search in PBEsol, and corrected for its size", "program": "VASP 6.6.1, with our DFT code for the band gap and the permittivities, and pydefect 0.10.1 for the correction"}, "notes": ["Charges from +1 to −1 were calculated, in a supercell of 56 atoms whose images lie 10.1 Å apart. There, at one mean-value k-point, away from Γ, VASP relaxed eleven defect structures with PBEsol, and then, with r²SCAN, the best at each charge that the defect held. A relaxation stops, often at its first step in the second functional, once it is predicted to gain under 4 meV more in the first or 8 meV in the second, and that gain is counted. One that runs out of steps may have up to 50 meV left. The size correction (after Kumagai and Oba) uses a static permittivity of 7.1 to 8.9 by axis.", "Only the nearest neighbours are listed, so longer bonds may be left out.", "The remaining notes are on the crystal's structure and ground state.", "r²SCAN puts Cu's and Ag's filled d levels too high, so such a compound's gap is typically 0.8 to 1.5 eV too narrow, and can close."], "caution": "Some of these results are doubtful; see the notes after them.", "values": {"host_band_gap_eV": 2.8, "stable_charges": [1, -1], "transition_levels": [{"charges": "+1/-1", "above_valence_band_eV": 2.22, "below_conduction_band_eV": 0.59}]}, "structure": {"cell": {"a": 5.048, "c": 8.002}, "sites": [["Ag", "2a", 0, 0, 0], ["Zn", "2c", 0, 0.5, 0.25], ["As", "2b", 0, 0, 0.5], ["O", "8g", 0.1661, 0.2216, 0.3805]], "relaxed_in": "r²SCAN", "starting_structure": "a calculated one from the Alexandria database"}, "ground_state": {"method": "r²SCAN", "program": "our DFT code", "energy_above_hull_meV_per_atom": 19, "magnetic_order": "none"}, "notes_on_the_results": {"notes": ["VASP then ran HSE06 on three of the defect's structures and on the perfect cell, with the atoms held. Those are the states that were stable in r²SCAN or might become so, and the hybrid hasn't tested any other charge. The valence-band top is the perfect cell's highest level, moved by r²SCAN's step from its k-point to the true top, and the gap of 2.8 eV is HSE06's by our DFT code.", "As the Fermi level rises through the gap, the defect's charge goes from +1 to −1. (+1/−1) lies 2.22 eV above the valence-band top and 0.59 eV below the conduction-band bottom. It takes more than one electron at once (negative U), and there the charge 0 lies 0.45 eV higher.", "Counting from the valence-band top, the study from r²SCAN's energies, in the same gap, has (+1/−1) at 2.07 eV.", "At a charge of +1, it has 1 As at 1.79 Å and 1 Zn at 2.19 Å, where O had 1 As at 1.69 Å and 1 Zn at 1.94 Å. At a charge of −1, it has 1 Zn at 1.92 Å and 1 Ag at 2.27 Å, where O had 1 As at 1.69 Å, 1 Zn at 1.94 Å and 1 Ag at 2.39 Å (of which 1 As is now 2.51 Å away), and lies 0.9 Å off the site, and 3 Ag atoms have moved 0.6 to 0.8 Å off their sites.", "Not every starting structure settled in the search for a distortion that traps an electron at a charge of +1, so a lower state at a charge of 0 may have been missed.", "HSE06 often makes so wide a gap too narrow, by a few tenths of an eV or, in the widest, by over 2 eV, so levels may lie further from one edge or both than is given, and one just inside the true gap may be missed."], "on_the_method": {"known_error": "Twenty donors' levels were 0.13 eV from measured ones on average, but the eight deeper than 0.1 eV were 0.3 off and the worst 1.2."}}, "run_times": {"this_property": ["Our DFT code, r²SCAN single point (7 atoms, 5×5×5 k-mesh): 6 s on 4 vCPUs (Intel Xeon).", "Our DFT code, HSE06 single point with band energies (7 atoms, 6×6×6 k-mesh, bands at 1 k-point): 33 s on 16 vCPUs (Intel Xeon).", "Our DFT code, r²SCAN single point with band energies (7 atoms, 6×6×6 k-mesh, bands at 4 k-points): 8 s on 4 vCPUs (Intel Xeon).", "Our DFT code, r²SCAN DFPT Γ-point phonons, permittivity and Born charges with their ground state (7 atoms, 144 k-points, further k-points of its own for the field's response): 30 s on 16 vCPUs (AMD EPYC).", "pydefect, finite-size charge corrections, 15 runs: 2 to 3 s each on 4 vCPUs (AMD EPYC), summing to 39 s.", "Its runs, timed or not, include those on the perfect crystal, and the semilocal search for the defect's structures."]}}